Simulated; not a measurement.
{"fragment": "IrO(hfac)", "formula": "IrC5HO3F6", "abbreviations": {"hfac": "hexafluoroacetylacetonate, C5HO2F6"}, "face": "Ir(111)", "about": "Part of a network of reactions for the thermal atomic layer deposition of Ir on itself. The slab was cut from the crystal at rev-vdW-DF2's lattice (a = 3.859 Å), and is 11.1 Å thick, with its lowest 67% of atoms held. In rev-vdW-DF2's tests of this slab with Cl, CO and an adatom, a finer k-mesh than the energies' moved an energy of adsorption by up to 0.02 eV (1.0%), a wider cell (where the site was the same) by 0.05 eV (2.3%), and more held layers by 0.06 eV (2.9%), where the percentages are of those energies' mean size.", "method": "Plane-wave PAW DFT. rev-vdW-DF2 made the structures and vibrations, from starts that learned potentials proposed, and r²SCAN+rVV10, optB88-vdW and RPBE are single points on those structures. optB88-vdW is close kin to rev-vdW-DF2, so their agreement shows little, and RPBE has no dispersion, so it binds large fragments too weakly. A star marks what is adsorbed. Each fragment is alone in its cell on a clean face, where a film that grows is crowded and rough. Energies are electronic, with no zero-point energy unless they say so. The slab is Ir150, with its lowest 100 atoms held, in a cell of 1.61 nm² by 30 Å, with a dipole correction. Its k-mesh is 2×2 shifted for structures and 3×3 shifted for energies, which are extrapolated from a Gaussian smearing of 0.2 eV. Each energy had a search for lower electronic states. rev-vdW-DF2's also tested for a magnet, and the other methods have spin only where it found one. Free molecules and solids were relaxed in rev-vdW-DF2 too, in cells and meshes of their own, and each method has one cutoff for them and the slab. Atoms count as bonded within 1.22 times the sum of their covalent radii plus 0.1 Å, and hollows of different stacking aren't told apart. Wavenumbers are with the slab held still, so by the reduced mass the stretch of a bond to one of its atoms is too low, by up to about half where that atom is much the lighter.", "search": "The learned potential PET-MAD relaxed 112 starts, which were made by docking it at random sites. It then tried 96 changes to the lowest. Another learned potential relaxed 144 more starts. DFT relaxed 4 of the proposed structures.", "known_errors": ["Against 9 binding energies of H, O and small molecules on Ru, Rh and Ir, derived from measurements, the mean absolute error was 0.33 eV (29% of the mean size) in rev-vdW-DF2, 0.49 (43%) in r²SCAN+rVV10, 0.33 (29%) in optB88-vdW and 0.29 (25%) in RPBE. In rev-vdW-DF2, all of them were too strong. RPBE's error is mostly that of NH₃ and two alkanes, which it binds too weakly or not at all. In rev-vdW-DF2, 7 differences between them of over 0.2 eV (0.61 on average) were 25% off, and 100% had the right sign. So rev-vdW-DF2 missed our pass mark (0.2 eV and 25%, with differences under 50% off and 85% right in sign). Trends between faces are barely tested. No measured case had a halogen, a precursor or a large ligand, or was on Mo or a compound.", "In all 26 whole reactions that were checked against tabulated enthalpies (of metal halides, carbonyls and RuO₄), all four methods put the way from the gaseous precursor to the film too far uphill, by a mean 1.6 to 1.9 eV a molecule (47% to 57% of the mean size). Their spread doesn't show this error, and how it's shared among the steps is unknown.", "A random 75 early fragments were searched again, about three times as hard and from another seed. In rev-vdW-DF2 that found a state over 0.1 eV lower (3% of a mean formation energy) in 6 of them, by at most 0.8 eV. The larger ones among them had had about 50 to 65 starts on PET-MAD, where later ones have 112."], "first_starts_that_became_something_else_on_PET-MAD": {"IrO* + hfac*": 5, "IrO(CF3C(O)CC(CF3)O)* + H*": 3, "IrO(CF3C(O)CHC(CF)O)* + 2 F*": 1}, "formation_energy_eV": {"reaction": "Ir(solid) + 3 H2O(g) + 5 CH4(g) + 6 HF(g) → IrO(hfac)* + 15.5 H2(g)", "rev-vdW-DF2": 10.4, "r²SCAN+rVV10": 10.71, "optB88-vdW": 9.97, "RPBE": 14.34, "range": "4.37 eV, 38% of their mean size (0.74 eV without RPBE)", "signs": "agree"}, "in_rev-vdW-DF2": {"bonded": "Ir to 3 Ir; O to 1 Ir (×3); C to 1 Ir (×3)", "bonds_to_the_slab_Å": {"Ir1–Ir(s)": [2.47, 2.53, 3.06], "O2–Ir(s)": [1.98], "O3–Ir(s)": [2.07], "C4–Ir(s)": [2.22], "C5–Ir(s)": [2.15], "C7–Ir(s)": [2.18], "O8–Ir(s)": [2.15]}, "own_bonds_Å": {"Ir1–O2": 1.85, "O3–C4": 1.34, "C4–C5": 1.46, "C5–C7": 1.49, "Ir1–O8": 2.09, "C7–O8": 1.42, "C7–C9": 1.54, "C9–F10": 1.35, "C9–F11": 1.36, "C9–F12": 1.36, "C4–C13": 1.54, "C13–F14": 1.35, "C13–F15": 1.36, "C13–F16": 1.35}, "bader_charge_e": -1.21, "bader_charges_e": {"Ir1": 0.67, "O2": -0.74, "O3": -0.97, "C4": 0.61, "C5": -0.08, "C7": 0.42, "O8": -0.95, "C9": 1.74, "F10": -0.63, "F11": -0.61, "F12": -0.64, "C13": 1.75, "F14": -0.61, "F15": -0.63, "F16": -0.64}, "work_function_eV": {"clean": 5.75, "with_it": 5.77}, "d_band_centre_of_the_bonded_atoms_when_clean_eV": -2.13, "largest_move_of_a_slab_atom_Å": 0.19, "wavenumbers_cm-1": "57 60 62 66 69 85 88 104 130 151 174 199 213 234 249 275 300 373 378 415 422 440 455 483 498 514 545 567 614 623 649 687 732 778 790 916 947 980 1059 1077 1090 1100 1138 1171 1196 1256 1377 3055", "poses_and_their_eV_above_it_on_the_structures_mesh": [["Ir to 3 Ir; O to 1 Ir (×3); C to 1 Ir (×3)", 0.0], ["Ir to 3 Ir; O to 1 Ir (×2); C to 1 Ir (×2)", 0.11], ["Ir to 3 Ir; O to 2 Ir; C to 1 Ir (×2)", 0.14], ["Ir to 3 Ir; O to 2 Ir; O to 1 Ir; C to 1 Ir (×2)", 0.22]], "structure_Å": "Ir1 0.00 0.00 2.05; O2 1.54 1.03 2.01; O3 -4.45 -1.52 2.06; C4 -4.12 -2.81 2.20; C5 -2.79 -3.41 2.17; H6 -2.74 -4.39 2.64; C7 -1.46 -2.73 2.10; O8 -1.62 -1.32 2.06; C9 -0.58 -3.14 3.29; F10 -0.42 -4.48 3.35; F11 -1.15 -2.74 4.45; F12 0.66 -2.58 3.25; C13 -5.11 -3.55 3.12; F14 -4.92 -3.10 4.38; F15 -6.40 -3.31 2.80; F16 -4.93 -4.90 3.14; Ir(s) -0.85 1.31 0.06; Ir(s) 0.65 -1.18 -0.01; Ir(s) 1.97 1.28 0.10; Ir(s) -4.88 -1.12 0.08; Ir(s) -3.58 -3.56 0.17; Ir(s) -0.81 -3.46 0.15; Ir(s) -2.15 -1.07 -0.01"}, "run_times": ["a search for a fragment's poses with the learned potential PET-MAD (166 atoms): 1,118 s on 16 vCPUs (AMD EPYC).", "relaxations with a learned potential, and not DFT (166 atoms): 48 s on one shared H100.", "rev-vdW-DF2 relaxation of a slab, 5 runs (150 to 166 atoms): 177 to 1,887 s each on 16 vCPUs (AMD EPYC, Intel Xeon).", "a run of the DFT code that needed more memory, 2 runs (150 to 166 atoms): 260 to 918 s each on 16 vCPUs (AMD EPYC, Intel Xeon).", "rev-vdW-DF2 single point on a slab, with a search for lower electronic states, 2 runs (150 to 166 atoms): 962 to 1,219 s each on 32 vCPUs (AMD EPYC, Intel Xeon).", "r²SCAN+rVV10 single point on a slab, with a search for lower electronic states, 2 runs (150 to 166 atoms): 475 to 740 s each on 16 vCPUs (AMD EPYC).", "optB88-vdW single point on a slab, with a search for lower electronic states, 2 runs (150 to 166 atoms): 189 to 327 s each on 16 vCPUs (AMD EPYC, Intel Xeon).", "RPBE single point on a slab, with a search for lower electronic states, 2 runs (150 to 166 atoms): 123 to 181 s each on 16 vCPUs (AMD EPYC).", "rev-vdW-DF2 single point on a slab, with a search for lower electronic states (150 atoms): 111 s on 16 vCPUs (AMD EPYC).", "rev-vdW-DF2 force constants of an adsorbate by finite differences in the DFT code, 3 runs (166 atoms): 2,477 to 4,984 s each on 16 vCPUs (AMD EPYC, Intel Xeon)."]}